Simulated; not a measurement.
{"formula": "MgS", "space_group": "Fm-3m", "property": "point defect", "of": {"defect": "Mg vacancy"}, "method": {"name": "r²SCAN supercell at one k-point, searched from several starting structures in PBEsol, corrected for its size, and set against HSE06's band edges", "program": "VASP 6.6.1, with our DFT code for the band edges and the permittivity, and pydefect 0.10.1 for the correction", "known_error": "This sort of defect wasn't checked systematically, but donors' levels deeper than 0.1 eV were 0.4 eV from measured ones on average, and anion vacancies' 0.6 eV, and localised holes were up to 0.8 eV too deep; formation energies were 0.5 eV off for Schottky and Frenkel pairs, nearly all in halides, and a like calculation of neutral oxygen vacancies was 0.8 eV off."}, "notes": ["Aligned by the mean electrostatic potential, HSE06's valence-band top lies 0.43 eV below r²SCAN's, and its conduction-band bottom 0.06 eV below r²SCAN's, whose gap is 3.43 eV with the supercell's settings. Unless it is said below, a deep level stays put while those edges move, so its depth changes by that edge's shift.", "At a charge of 0 or above, the vacancy's holes can bond the anions around it in many ways. So further starting structures brought those anions together, or moved one towards the empty site. The most promising new structures, if any, were also relaxed in r²SCAN, and count where it finds them clearly lower. A still lower one isn't ruled out.", "The remaining notes are on the crystal's structure and ground state.", "The gap in r²SCAN is typically 20 to 30% too narrow, by our tests."], "caution": "Some of these results are doubtful; see the notes after them.", "structure": {"cell": {"a": 5.204}, "sites": [["Mg", "4a", 0, 0, 0], ["S", "4b", 0.5, 0.5, 0.5]], "relaxed_in": "r²SCAN", "starting_structure": "a measured one from the Crystallography Open Database"}, "values": {"host_band_gap_eV": 3.81, "stable_charges": null, "transition_levels": [{"charges": "+3/+2", "above_valence_band_eV": null, "below_conduction_band_eV": null}, {"charges": "+2/-1", "above_valence_band_eV": 0.68, "below_conduction_band_eV": 3.13}, {"charges": "-1/-2", "above_valence_band_eV": 1.02, "below_conduction_band_eV": 2.79, "kind": "hole localised at the defect"}], "formation_energy_with_fermi_level_at_valence_band_top_eV": {"+3": 1.03, "+2": 1.05, "0": 2.71, "-1": 3.09, "-2": 4.11}, "formation_energy_with_fermi_level_in_mid_gap_eV": 0.3, "growth_for_these_energies": {"favours_the_defect": "most", "chemical_potentials_from_elements_at_0_K_eV": {"Mg": -3.35}, "in_equilibrium_with": ["elemental S"]}, "opposite_growth": {"chemical_potentials_from_elements_at_0_K_eV": {"Mg": 0.0}, "in_equilibrium_with": ["elemental Mg"], "adds_to_formation_energy_eV": 3.35}, "unpaired_electrons": {"+3": 1, "+2": 0, "-1": 1, "-2": 0}, "capture_of_a_carrier": {"charge_before": -1, "captures": "electron", "zero_phonon_line_eV": 2.79, "relaxation_energy_eV": 0.59, "mean_phonon_energy_meV": 39, "huang_rhys_factor": 15.3, "classical_barrier_to_nonradiative_capture_eV": 2.03, "emission_peak_if_radiative_eV": 2.2, "emission_width_at_300_K_eV": 0.45}}, "ground_state": {"method": "r²SCAN", "program": "our DFT code", "energy_above_hull_meV_per_atom": 0, "magnetic_order": "none"}, "notes_on_the_results": {"notes": ["Charges from +4 to −2 were calculated, in a supercell of 54 atoms whose images lie 11.0 Å apart. There, at one mean-value k-point, away from Γ, VASP relaxed 31 defect structures with PBEsol, and then, with r²SCAN, the best at each charge that the defect held. A relaxation stops, often at its first step in the second functional, once it is predicted to gain under 4 meV more in the first or 8 meV in the second, and that gain is counted. One that runs out of steps may have up to 50 meV left. The size correction (after Kumagai and Oba) uses a static permittivity of 14.5.", "The level (+2/−1) takes more than one electron at once (negative U), and there the charge +1 lies at most 1.36 eV higher (as −1 with free holes) and 0 lies 0.30 eV higher. At the level (−1/−2) the hole is localised on a single S (one with 5 Mg neighbours). Its energy is taken from the orbital that it empties, in the distorted cell with that orbital filled, since r²SCAN would spread it out, and moves with the valence-band top from r²SCAN to HSE06.", "At a charge of −2, its 6 nearest S (at first 2.60 Å away) move about 0.1 Å outwards. At a charge of +2, one S atom nearby moves 2.2 Å, into the empty site, and then has 2 S at 2.14 Å. At a charge of +3, with one unpaired electron and 80% of the atoms' spin on two S, one S atom nearby moves 2.5 Å, into the empty site, and then has 2 S at 2.14 Å. At a charge of −1 the defect has the localised hole. 46% of its orbital is on one S, with 30% in all on two more S nearby. The first S's 5 bonds to Mg, of 2.49 to 2.55 Å, lengthen by between 0.05 and 0.19 Å.", "At a charge of 0 it or the atoms near it can rearrange, but the best such structure that was found misses being stable by 0.30 eV where it comes nearest: its 6 nearest S (at first 2.60 Å away) move by up to 0.2 Å outwards and 0.6 Å inwards, and two S have formed a bond of 2.13 Å.", "At a charge of −1 the defect can capture an electron from the conduction-band bottom, which frees 2.79 eV. The atoms then move, by 1.4 amu^½ Å in mass-weighted distance, and give 0.59 eV to phonons, so the emission peaks at 2.20 eV. Of that relaxation, 0.29 eV is the correction for the cell's size, mostly for the ions' polarisation beyond it. The motion and its forces are only those within the cell. By the forces that set off that motion, the phonons' mean energy is 39 meV, and so the Huang–Rhys factor is 15. That makes the band 0.36 eV wide at half its height in the cold, and 0.45 eV at 300 K. The two states' parabolas cross 2.0 eV up, which is the classical barrier to capture without light. Any error in HSE06's gap passes into these energies. Stiff modes rule the phonons' mean energy, so the Huang–Rhys factor is a lower bound. In our tests in GaN, this method's emission peaks were 0.15 to 0.9 eV too low.", "This method gives each carrier all of its band edge's move from r²SCAN to HSE06, or none of it, though a carrier may really take a part. Carriers that several atoms near the defect share are given none, which may leave the calculated state too low at a charge of +3. That leaves the list of stable charges and the level (+3/+2) unsettled.", "These further numbers aren't settled. A state at a charge of +4 isn't counted, since this method can't put a further, loosely held hole on the same footing as the trapped first one. If it is counted, then by r²SCAN's own states, at +4, +3, +2, +1, 0 and −2, without the trapped one, (+4/+2) lies 0.08 eV above the valence-band top. With the Fermi level at (+3/+2), the uncounted state at a charge of +4 lies 0.13 eV below the two that cross there. That leaves the same results unsettled.", "These numbers aren't settled, and are only for information. The charges that came out stable are +3, +2, −1 and −2. Counted from the valence-band top, the runs put the level (+3/+2) at 0.02 eV.", "With the Fermi level less than 1.75 eV below the conduction-band bottom its energy is below zero, so it would form until it had pushed the Fermi level back.", "Only the nearest neighbours are listed, so longer bonds may be left out. HSE06 often makes so wide a gap too narrow, by a few tenths of an eV or, in the widest, by over 2 eV, so levels may lie further from one edge or both than is given, and one just inside the true gap may be missed. The edges' error also passes into the formation energies of charged states, and of those with a shallow or localised carrier.", "The remaining notes are on the crystal's structure and ground state.", "Learned potentials relaxed some other structures of this formula and put them higher, and DFT didn't calculate them, so one may still be lower."]}, "run_times": {"this_property": ["Our DFT code, r²SCAN single point (2 atoms, 6×6×6 k-mesh): 3 s on 4 vCPUs (Intel Xeon).", "Our DFT code, HSE06 single point with band energies (2 atoms, 5×5×5 k-mesh, bands at 3 k-points): 2 s on 16 vCPUs (AMD EPYC 9R45).", "Our DFT code, r²SCAN single point with band energies (2 atoms, 8×8×8 k-mesh, bands at 4 k-points): 6 s on 4 vCPUs (Intel Xeon).", "Our DFT code, r²SCAN DFPT Γ-point phonons, permittivity and Born charges with their ground state (2 atoms, 6×6×6 k-mesh, further k-points of its own for the field's response): 13 s on 4 vCPUs (Intel Xeon).", "pydefect, finite-size charge corrections, 40 runs: 1 to 3 s each on 4 vCPUs, summing to 93 s.", "Its runs, timed or not, include those on the perfect crystal, and any on an element, but not those behind its hull of competing phases."]}}